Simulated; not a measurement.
{"formula": "Mo2O3", "space_group": "R-3c", "property": "shifts of the vibrations at Γ with pressure", "method": {"name": "harmonic modes at Γ, from force constants by displacements in r²SCAN+U, in cells with 2% less and more volume, with the shape and atoms relaxed, in the same magnetic order", "program": "The DFT code, with our own scripts for the modes and their slopes", "known_error": "We haven't tested a magnet's slopes against measurement, but in 14 insulators without moments, half of 62 measured slopes, all under 10 cm⁻¹ per GPa, were met within 0.4."}, "notes": ["A Grüneisen parameter is −d ln ν/d ln V, and a slope is that times the frequency over the bulk modulus, both at zero pressure and 0 K.", "Polar modes are taken at their transverse frequencies.", "In our tests, two codes' Grüneisen parameters differed by up to 0.15 for lines above 170 cm⁻¹, and mostly by up to 0.4 for those from 90 to 150, and none under 90 was compared.", "The remaining notes are on the crystal's structure and ground state.", "The gap in r²SCAN+U may be too narrow, but a U on Mo or W can also open a gap in a crystal that is really a metal.", "r²SCAN+U can choose the wrong magnetic order, or give one to a crystal that really has none."], "caution": "The crystal's structure or ground state is in some doubt; see the notes after the results.", "structure": {"cell": {"a": 5.293, "c": 14.885}, "sites": [["Mo", "12c", 0, 0, 0.1546], ["O", "18e", 0.3099, 0, 0.25]], "relaxed_in": "r²SCAN+U (U = 2.7 eV on Mo)", "starting_structure": "a calculated one from the Open Quantum Materials Database"}, "values": {"highest_mode_slope_cm-1_per_GPa": 5.7, "highest_mode_gruneisen_parameter": 1.7, "least_gruneisen_parameter_of_modes_from_50_cm-1": -1.15, "modes": [{"frequency_cm-1": 180, "symmetry": "Eg", "allowed_in": "Raman", "gruneisen_parameter": -1.15, "slope_cm-1_per_GPa": -1.1, "kinetic_energy_and_motion": "Mo 88%"}, {"frequency_cm-1": 191, "symmetry": "A2g", "allowed_in": "neither Raman nor infrared", "gruneisen_parameter": 1.17, "slope_cm-1_per_GPa": 1.1, "kinetic_energy_and_motion": "Mo 96%"}, {"frequency_cm-1": 193, "symmetry": "A1g", "allowed_in": "Raman", "gruneisen_parameter": -0.16, "slope_cm-1_per_GPa": -0.2, "kinetic_energy_and_motion": "Mo 90%"}, {"frequency_cm-1": 215, "symmetry": "Eu", "allowed_in": "infrared", "gruneisen_parameter": 1.01, "slope_cm-1_per_GPa": 1.1, "kinetic_energy_and_motion": "Mo 94%"}, {"frequency_cm-1": 251, "symmetry": "Eg", "allowed_in": "Raman", "gruneisen_parameter": 0.49, "slope_cm-1_per_GPa": 0.6, "kinetic_energy_and_motion": "Mo 91%"}, {"frequency_cm-1": 299, "symmetry": "A1u", "allowed_in": "neither Raman nor infrared", "gruneisen_parameter": 1.17, "slope_cm-1_per_GPa": 1.8, "kinetic_energy_and_motion": "Mo 100%"}, {"frequency_cm-1": 336, "symmetry": "Eg", "allowed_in": "Raman", "gruneisen_parameter": 0.65, "slope_cm-1_per_GPa": 1.1, "kinetic_energy_and_motion": "O 87%"}, {"frequency_cm-1": 364, "symmetry": "Eu", "allowed_in": "infrared", "gruneisen_parameter": 0.54, "slope_cm-1_per_GPa": 1.0, "kinetic_energy_and_motion": "O 94%"}, {"frequency_cm-1": 364, "symmetry": "A2u", "allowed_in": "infrared", "gruneisen_parameter": 0.16, "slope_cm-1_per_GPa": 0.3, "kinetic_energy_and_motion": "O 90%"}, {"frequency_cm-1": 383, "symmetry": "A2g", "allowed_in": "neither Raman nor infrared", "gruneisen_parameter": 0.61, "slope_cm-1_per_GPa": 1.2, "kinetic_energy_and_motion": "O 96%"}, {"frequency_cm-1": 449, "symmetry": "A1g", "allowed_in": "Raman", "gruneisen_parameter": 1.54, "slope_cm-1_per_GPa": 3.6, "kinetic_energy_and_motion": "O 90%; stretches Mo–O"}, {"frequency_cm-1": 475, "symmetry": "Eg", "allowed_in": "Raman", "gruneisen_parameter": 1.6, "slope_cm-1_per_GPa": 3.9, "kinetic_energy_and_motion": "O 94%; stretches Mo–O"}, {"frequency_cm-1": 478, "symmetry": "Eu", "allowed_in": "infrared", "gruneisen_parameter": 1.38, "slope_cm-1_per_GPa": 3.4, "kinetic_energy_and_motion": "O 85%, Mo 15%; stretches Mo–O"}, {"frequency_cm-1": 505, "symmetry": "A2u", "allowed_in": "infrared", "gruneisen_parameter": 2.63, "slope_cm-1_per_GPa": 6.8, "kinetic_energy_and_motion": "O 90%; stretches Mo–O"}, {"frequency_cm-1": 540, "symmetry": "Eg", "allowed_in": "Raman", "gruneisen_parameter": 2.04, "slope_cm-1_per_GPa": 5.7, "kinetic_energy_and_motion": "O 97%; stretches Mo–O"}, {"frequency_cm-1": 568, "symmetry": "A1u", "allowed_in": "neither Raman nor infrared", "gruneisen_parameter": 0.85, "slope_cm-1_per_GPa": 2.5, "kinetic_energy_and_motion": "O 100%; stretches Mo–O"}, {"frequency_cm-1": 587, "symmetry": "Eu", "allowed_in": "infrared", "gruneisen_parameter": 2.05, "slope_cm-1_per_GPa": 6.2, "kinetic_energy_and_motion": "O 96%; stretches Mo–O"}, {"frequency_cm-1": 650, "symmetry": "A2g", "allowed_in": "neither Raman nor infrared", "gruneisen_parameter": 1.7, "slope_cm-1_per_GPa": 5.7, "kinetic_energy_and_motion": "O 100%; stretches Mo–O"}], "bulk_modulus_GPa": 195, "percent_change_of_axes_for_1_percent_of_volume": {"a": 0.42, "c": 0.15}}, "ground_state": {"method": "r²SCAN+U", "program": "dft", "energy_above_hull_meV_per_atom": 0, "magnetic_order": "antiferromagnetic"}, "notes_on_the_results": {"notes": ["A separate calculation of its harmonic spectrum, by frozen waves, found no imaginary mode at its own wavevectors.", "The remaining notes are on the crystal's structure and ground state.", "The crystal's relaxation moved far from the starting structure.", "The lowest calculated mixture of competing phases rests on the fitted energy of Mo, with which that metal's compounds are usually off by 0.1 eV for each of its atoms, and seldom by over 0.3. Alloys and other metal-rich compounds of Mo are left out in r²SCAN+U, and one of them might lower the mixture.", "A U works against bonds between atoms of Mo or W, and favours moments in their place. In this crystal, atoms of Mo or W have moments, and their polyhedra share edges or faces. Not all such neighbours really bond. But if these do, their moments, their couplings and the gap may be false, and a form with shorter bonds may be more stable. An oxide may also seem much more stable than it is: of 36 with such moments, the U lowered the energy above the hull in 28, and by over 100 meV per atom in 11."]}, "run_times": {"this_property": ["r²SCAN+U relaxation in a fixed cell, 7 runs (10 atoms, 7×7×7 k-mesh, spin-polarised): from 9 s (2 steps) to 17 s (3 steps) on 16 vCPUs (AMD EPYC), summing to 86 s.", "r²SCAN+U finite-difference Γ-point phonons with their ground state, 3 runs (10 atoms, 108 k-points, spin-polarised): 63 to 70 s each on 16 vCPUs, summing to 3.4 min.", "Together these used 77 vCPU-minutes."]}}